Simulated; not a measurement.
{"material": "amorphous SiO₂/largely crystalline HfO₂ with an oxide layer of 50% Li and 50% Mg", "family": "dipole layers between amorphous silica and largely crystalline hafnia", "design": {"dopant": "Li", "codopant": "Mg", "share": 50}, "added_cations_1e14_per_cm2": {"Li": 3.63, "Mg": 3.63}, "method": "Learned potentials made this structure. NEP89 quenched the two films, and PET-MAD relaxed them, and then, with every mass set to 25 u, melted the middle of the stack at 5000 K, held it at 3200 K for 4.5 ps, cooled it to 1400 K in 9 ps and then to 100 K, and relaxed it. r²SCAN at 500 eV (PAW, Γ point, dipole correction) then relaxed it for up to 12 steps, towards 0.12 eV/Å. Atoms tagged 0 stayed where the potentials put them, and those tagged 2 moved as one body. The undoped stacks' and crystalline oxides' values were calculated beforehand in the DFT code, with the same PAW files. A threshold shift is the vacuum step of a blank, which is the same stack with a layer of HfO₂, less this stack's.", "check_against_measurements": "This method missed its check: for six elements, differences between mean shifts were 0.32 V off, where 0.25 was allowed and predicting no change gives 0.44. That supports a large change's direction, and not its size. The other quantities are unchecked. No measured shift was compared for Li.", "limits": "There is no silicon channel, gate metal or fixed charge, and the layer was put at the interface by hand. The potentials have no explicit long-range electrostatics. PET-MAD's energies favour large dipoles more than r²SCAN's do, so it probably exaggerates differences between layers. The slab's free faces can set its gap. The melt's height is fixed by an assumed volume for each oxide, which the added thickness mostly repeats.", "note": "This is one small glass. Its step scatters from glass to glass by 0.6 to 1.2 V, depending on the layer, so only the mean of many is a prediction. A state's shares are as the DFT code divides it among the atoms, and another division would give other shares.", "zero_of_the_shifts": "The blank only adds HfO₂ to HfO₂, which should shift nothing, yet its vacuum step lies 0.26 ± 0.05 V from that of the stack with no layer, for an unknown cause. So the zero of these shifts is unsure by about that much, and those from the blank were mostly more negative than the measured ones.", "threshold_shift_of_all_cells_V": {"mean": -0.678, "standard_error": 0.085, "cells": 128, "mean_from_the_stack_with_no_layer": -0.414}, "r2SCAN": {"vacuum_step_hafnia_less_silica_eV": 0.632, "slab_gap_eV": 3.602, "highest_filled_state_shares": {"O": 0.95, "Si": 0.0, "Hf": 0.04, "Mg": 0.0, "Li": 0.0}, "lowest_empty_state_shares": {"O": 0.69, "Si": 0.26, "Hf": 0.01, "Mg": 0.01, "Li": 0.03}, "threshold_shift_V": -2.203, "largest_force_left_eV_per_angstrom": 0.104, "dopants": {"Li": {"effective_coordination_number": 2.5, "oxygen_bond_angstrom": 1.916, "share_of_its_oxygens_on_Si": 0.67, "share_of_its_oxygens_on_Hf": 0.5}, "Mg": {"effective_coordination_number": 4.2, "oxygen_bond_angstrom": 1.987, "share_of_its_oxygens_on_Si": 0.62, "share_of_its_oxygens_on_Hf": 0.56}}, "Si_O_Si_bridges": 41, "oxygens_on_one_Si": 14, "O_O_bonds": 0}, "structure_from_the_learned_potentials": {"cell_angstrom": [10.5, 10.5, 28.0], "elements": "O Si Si O O Si Si O O Si O O O O O O Si Si O O O O O Si O O O O O Si O O Si Si Si O O O O O Si O Si O O Si O Si O O O O O O Si Si Si O Si O Si O O O O O Si Si Si O O O O O O O Hf O O Hf Hf O Hf O Hf O O Hf O O O Hf O O Hf O Hf O O Hf O O O O Hf O O O Hf Hf O O O Hf O Hf O Hf O O O Hf O Hf O Hf O O O Hf O O Hf O O Hf O Hf O O O Hf O O Mg Li O Li O O Mg O Li Li O O Mg Mg", "tags": "01110110100100100000110011110000010110001101001101000110001101001101100012212112121121211212222111121122221221122221211121122112121112212211212211111111111111", "positions_angstrom": [[3.617, 1.126, 7.503], [0.225, 0.6, 11.805], [8.229, 9.537, 11.173], [7.952, 0.416, 10.281], [2.63, 7.328, 5.676], [3.254, 4.226, 15.386], [3.263, 1.105, 11.397], [6.095, 4.151, 5.913], [2.108, 3.078, 15.054], [1.507, 3.139, 6.299], [9.418, 0.23, 6.13], [1.979, 8.069, 10.193], [2.141, 4.634, 6.06], [0.182, 6.115, 6.122], [6.251, 3.3, 10.329], [10.441, 2.784, 5.966], [6.279, 2.517, 6.103], [1.749, 6.162, 6.452], [7.219, 9.412, 6.981], [8.988, 1.961, 8.053], [1.872, 0.225, 11.884], [1.983, 10.29, 15.011], [2.459, 2.173, 5.402], [8.832, 9.543, 7.082], [6.608, 4.364, 12.6], [4.872, 8.1, 11.384], [5.785, 5.904, 10.546], [2.682, 5.766, 11.539], [9.32, 8.074, 6.686], [2.61, 7.685, 8.772], [4.846, 8.746, 6.443], [6.202, 2.205, 7.702], [6.778, 5.261, 6.903], [6.356, 7.566, 15.213], [9.443, 6.507, 7.058], [10.39, 1.273, 10.329], [8.296, 5.324, 10.751], [1.699, 2.822, 7.894], [9.465, 6.393, 8.689], [7.808, 2.2, 5.651], [1.665, 7.017, 11.471], [6.832, 9.169, 15.198], [3.26, 8.761, 6.219], [8.365, 8.017, 10.567], [5.09, 1.649, 5.387], [9.194, 1.832, 6.428], [2.78, 1.74, 9.99], [5.266, 9.547, 12.019], [9.324, 9.931, 8.581], [0.082, 6.629, 11.16], [3.969, 6.852, 9.085], [2.619, 8.9, 7.697], [6.53, 4.688, 8.403], [4.474, 0.064, 11.018], [6.813, 4.729, 11.084], [3.077, 2.262, 8.53], [6.088, 8.315, 7.349], [6.265, 6.781, 6.859], [9.208, 6.607, 10.299], [10.469, 1.465, 13.136], [3.602, 1.123, 5.872], [3.735, 2.116, 12.483], [8.343, 5.433, 6.559], [1.749, 6.509, 8.06], [9.68, 9.822, 11.9], [2.014, 7.758, 12.867], [5.746, 3.326, 8.78], [9.178, 0.886, 9.293], [5.24, 7.318, 10.024], [5.972, 8.356, 8.982], [3.092, 10.142, 5.369], [4.138, 3.494, 8.63], [4.609, 9.847, 13.482], [0.154, 7.927, 20.607], [0.202, 9.678, 22.562], [9.155, 4.517, 16.695], [1.568, 9.676, 21.087], [3.971, 9.764, 18.714], [6.027, 2.618, 18.856], [6.817, 2.67, 21.106], [10.286, 8.011, 18.46], [5.406, 0.925, 20.617], [10.49, 4.433, 18.486], [1.166, 2.739, 19.053], [9.409, 4.421, 22.198], [4.432, 4.288, 14.287], [8.261, 9.674, 22.627], [2.441, 6.334, 17.261], [9.122, 2.549, 18.413], [7.928, 4.42, 20.819], [3.994, 6.174, 18.638], [6.817, 6.171, 21.105], [3.004, 9.675, 22.622], [8.263, 6.174, 22.627], [1.568, 2.676, 21.085], [6.917, 0.871, 16.848], [5.011, 7.933, 18.488], [6.515, 1.781, 14.199], [1.334, 9.731, 18.94], [6.82, 9.672, 21.101], [3.664, 8.058, 16.895], [6.535, 9.567, 18.84], [5.447, 2.67, 22.578], [5.402, 4.419, 20.619], [1.567, 6.177, 21.087], [2.683, 7.927, 20.803], [6.564, 6.097, 18.924], [7.932, 7.922, 20.814], [9.407, 7.923, 22.197], [5.417, 0.696, 18.399], [4.32, 0.538, 16.58], [5.403, 7.916, 20.619], [8.262, 2.67, 22.631], [9.409, 0.923, 22.196], [5.448, 6.168, 22.578], [7.9, 6.114, 17.208], [0.152, 4.425, 20.606], [2.494, 9.722, 17.158], [9.328, 9.926, 18.398], [6.164, 7.484, 16.878], [0.204, 2.676, 22.563], [5.678, 0.299, 15.1], [9.305, 6.121, 18.736], [4.15, 4.424, 22.2], [5.446, 9.672, 22.568], [0.926, 1.514, 15.066], [2.599, 5.743, 15.202], [2.686, 0.924, 20.801], [1.185, 0.95, 16.986], [4.15, 7.923, 22.2], [3.843, 4.218, 16.932], [1.302, 6.253, 19.0], [8.031, 2.754, 16.802], [2.681, 4.428, 20.804], [0.203, 6.174, 22.564], [0.037, 1.01, 18.595], [0.156, 0.93, 20.605], [4.152, 0.923, 22.198], [8.853, 7.874, 17.028], [1.191, 4.758, 17.011], [7.934, 0.922, 20.811], [5.278, 4.508, 18.396], [3.005, 2.675, 22.614], [3.005, 6.177, 22.619], [2.579, 9.458, 13.437], [3.493, 5.068, 10.068], [1.196, 8.016, 17.007], [8.524, 1.788, 13.852], [9.438, 2.012, 15.535], [6.893, 9.595, 12.116], [7.82, 9.506, 17.204], [5.163, 7.14, 14.247], [6.199, 5.321, 14.18], [0.196, 4.708, 15.536], [6.654, 4.312, 16.927], [7.515, 6.436, 15.111], [5.31, 2.993, 13.157], [3.512, 6.302, 13.497]]}, "structure_after_r2SCAN": {"cell_angstrom": [10.5, 10.5, 28.0], "elements": "O Si Si O O Si Si O O Si O O O O O O Si Si O O O O O Si O O O O O Si O O Si Si Si O O O O O Si O Si O O Si O Si O O O O O O Si Si Si O Si O Si O O O O O Si Si Si O O O O O O O Hf O O Hf Hf O Hf O Hf O O Hf O O O Hf O O Hf O Hf O O Hf O O O O Hf O O O Hf Hf O O O Hf O Hf O Hf O O O Hf O Hf O Hf O O O Hf O O Hf O O Hf O Hf O O O Hf O O Mg Li O Li O O Mg O Li Li O O Mg Mg", "tags": "01110110100100100000110011110000010110001101001101000110001101001101100012212112121121211212222111121122221221122221211121122112121112212211212211111111111111", "positions_angstrom": [[3.617, 1.126, 7.503], [0.134, 0.593, 11.758], [8.134, 9.546, 11.144], [7.888, 0.427, 10.236], [2.63, 7.328, 5.676], [2.747, 4.217, 15.246], [3.186, 1.105, 11.38], [6.095, 4.151, 5.913], [1.746, 2.998, 14.816], [1.507, 3.139, 6.299], [9.418, 0.23, 6.13], [1.91, 8.102, 10.146], [2.141, 4.634, 6.06], [0.182, 6.115, 6.122], [6.25, 3.301, 10.325], [10.441, 2.784, 5.966], [6.279, 2.517, 6.103], [1.749, 6.162, 6.452], [7.219, 9.412, 6.981], [8.988, 1.961, 8.053], [1.782, 0.264, 11.877], [1.444, 10.266, 14.917], [2.459, 2.173, 5.402], [8.832, 9.543, 7.082], [6.444, 4.404, 12.615], [4.826, 8.14, 11.353], [5.701, 5.895, 10.546], [2.514, 5.816, 11.498], [9.32, 8.074, 6.686], [2.61, 7.685, 8.772], [4.846, 8.746, 6.443], [6.202, 2.205, 7.702], [6.778, 5.261, 6.903], [5.731, 7.682, 15.156], [9.443, 6.507, 7.058], [10.357, 1.276, 10.282], [8.207, 5.338, 10.752], [1.699, 2.822, 7.894], [9.465, 6.393, 8.689], [7.808, 2.2, 5.651], [1.522, 7.08, 11.416], [6.247, 9.263, 15.216], [3.26, 8.761, 6.219], [8.222, 8.016, 10.531], [5.09, 1.649, 5.387], [9.194, 1.832, 6.428], [2.72, 1.76, 9.977], [5.152, 9.602, 11.982], [9.324, 9.931, 8.581], [-0.045, 6.676, 11.134], [3.969, 6.852, 9.085], [2.619, 8.9, 7.697], [6.53, 4.688, 8.403], [4.398, 0.09, 10.924], [6.731, 4.736, 11.099], [3.077, 2.262, 8.53], [6.088, 8.315, 7.349], [6.265, 6.781, 6.859], [9.102, 6.627, 10.277], [10.204, 1.488, 13.003], [3.602, 1.123, 5.872], [3.694, 2.138, 12.434], [8.343, 5.433, 6.559], [1.749, 6.509, 8.06], [9.622, 9.78, 11.797], [1.776, 7.818, 12.816], [5.746, 3.326, 8.78], [9.143, 0.882, 9.282], [5.221, 7.338, 10.03], [5.972, 8.356, 8.982], [3.092, 10.142, 5.369], [4.138, 3.494, 8.63], [4.395, 9.985, 13.373], [-0.752, 7.902, 20.486], [-0.704, 9.654, 22.441], [8.396, 4.582, 16.467], [0.662, 9.652, 20.966], [3.166, 9.774, 18.526], [5.166, 2.6, 18.817], [5.911, 2.645, 20.985], [9.509, 7.974, 18.361], [4.5, 0.9, 20.496], [9.692, 4.375, 18.311], [0.351, 2.721, 18.926], [8.503, 4.396, 22.077], [3.979, 4.447, 14.188], [7.355, 9.649, 22.507], [1.629, 6.309, 17.121], [8.391, 2.519, 18.075], [7.022, 4.395, 20.698], [3.177, 6.122, 18.453], [5.911, 6.146, 20.984], [2.098, 9.65, 22.501], [7.357, 6.149, 22.506], [0.662, 2.651, 20.964], [6.289, 0.912, 16.854], [4.199, 7.899, 18.356], [6.228, 2.084, 14.473], [0.518, 9.668, 18.814], [5.914, 9.647, 20.98], [2.877, 8.016, 16.749], [5.704, 9.536, 18.737], [4.541, 2.645, 22.457], [4.496, 4.395, 20.498], [0.661, 6.152, 20.966], [1.777, 7.902, 20.682], [5.718, 6.115, 18.807], [7.026, 7.897, 20.693], [8.501, 7.898, 22.076], [4.642, 0.703, 18.303], [3.738, 0.575, 16.396], [4.497, 7.891, 20.498], [7.356, 2.645, 22.51], [8.503, 0.899, 22.075], [4.542, 6.144, 22.457], [7.117, 6.097, 17.131], [-0.754, 4.4, 20.485], [1.698, 9.657, 17.045], [8.555, 9.904, 18.344], [5.402, 7.497, 16.764], [-0.702, 2.651, 22.442], [5.221, 0.474, 15.116], [8.488, 6.043, 18.624], [3.244, 4.399, 22.079], [4.54, 9.648, 22.448], [0.458, 1.545, 14.99], [2.011, 5.69, 15.1], [1.78, 0.9, 20.68], [0.484, 0.916, 16.887], [3.244, 7.898, 22.079], [3.212, 4.056, 16.791], [0.468, 6.229, 18.844], [7.362, 2.803, 16.389], [1.775, 4.404, 20.683], [-0.703, 6.149, 22.443], [-0.761, 0.995, 18.458], [-0.75, 0.905, 20.485], [3.246, 0.898, 22.077], [8.065, 7.869, 16.984], [0.436, 4.686, 16.831], [7.028, 0.898, 20.69], [4.514, 4.466, 18.292], [2.099, 2.65, 22.493], [2.099, 6.152, 22.498], [2.405, 9.453, 13.51], [3.488, 5.091, 10.168], [0.398, 7.983, 16.857], [8.225, 1.919, 13.635], [8.996, 2.174, 15.283], [6.792, 9.666, 12.092], [7.062, 9.507, 17.212], [4.583, 7.34, 14.104], [5.718, 5.552, 13.965], [-0.625, 4.746, 15.372], [5.947, 4.272, 16.863], [6.863, 6.536, 15.018], [5.062, 3.158, 13.25], [3.048, 6.298, 13.508]]}, "run_times": ["melt and quench of 2 cells with the learned potential PET-MAD, 64 runs (158 atoms): 2,810 to 4,881 s each on 4 vCPUs (AMD EPYC, Intel Xeon).", "r²SCAN relaxation, 128 runs (158 atoms): 86 to 916 s each on 16 vCPUs (AMD EPYC, Intel Xeon).", "HSE06 single point, 4 runs (158 atoms): 367 to 1,049 s each on 16 vCPUs (AMD EPYC, Intel Xeon)."]}